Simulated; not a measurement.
{"formula": "Pd4S", "space_group": "P-42_1c", "property": "plasma frequency and Fermi velocity", "method": {"name": "r²SCAN", "program": "The DFT code and BoltzTraP2 26.3.1", "known_error": "In our tests on 28 metals, its plasma frequencies missed the measured ones by 13% in the median and were mostly too high, most of all in the magnets Fe and FeSn, at 1.7 and 2.6 times the measured."}, "notes": ["BoltzTraP2 interpolated the bands from 855 irreducible k-points. The sums over the Fermi surface are at 300 K, without spin–orbit coupling. The plasma frequency is Drude's, unscreened. All electrons are taken to have one mean free path λ, which isn't calculated. Correlations that make electrons heavier are left out."], "structure": {"cell": {"a": 5.151, "c": 5.616}, "sites": [["Pd", "8e", 0.1485, 0.2678, 0.3422], ["S", "2a", 0, 0, 0]], "relaxed_in": "r²SCAN", "starting_structure": "a calculated one from the Materials Project"}, "values": {"plasma_frequency_eV": 2.63, "rms_fermi_velocity_1e5_m_per_s": 2.87, "resistivity_times_mean_free_path_1e-16_ohm_m2": 21.5, "lowest_plasma_frequency_eV": 2.07, "highest_plasma_frequency_eV": 2.87, "resistivity_times_mean_free_path_along_best_axis_1e-16_ohm_m2": 18.2, "resistivity_times_mean_free_path_along_worst_axis_1e-16_ohm_m2": 34.1}, "ground_state": {"method": "r²SCAN", "program": "dft", "energy_above_hull_meV_per_atom": 0, "magnetic_order": "none"}, "notes_on_the_results": {"notes": ["The plasma frequency is 2.87 eV in the ab plane and 2.07 along c, with a root mean square of 2.63.", "The resistivity times λ is 18.2 × 10⁻¹⁶ Ω m² in the ab plane and 34.1 along c, with a harmonic mean of 21.5."]}, "run_times": {"this_property": ["r²SCAN single point with band energies (10 atoms, 288 k-points, bands at 60 k-points): 52 s on 4 vCPUs (Intel Xeon).", "r²SCAN single point with band energies, 6 runs (10 atoms, 288 k-points): from 11 s (bands at 135 k-points) to 67 s (bands at 855 k-points) on 16 vCPUs, summing to 2.8 min.", "BoltzTraP2, band interpolation and Boltzmann transport, 4 runs (10 atoms, 7 bands): from 3 s (330 irreducible k-points) to 9 s (855 irreducible k-points) on 4 vCPUs (AMD EPYC), summing to 20 s.", "Together these used 50 vCPU-minutes."]}}